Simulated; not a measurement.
{"formula": "InRuO4", "space_group": "P2_1/c", "property": "phonon spectrum", "method": {"name": "harmonic phonons by finite displacements in r²SCAN", "program": "The DFT code for the forces and phonopy 4.13 for the interpolation, with our own scripts for the force constants and sums", "known_error": "In our tests of r²SCAN on magnetic insulators, mostly with a U, the highest optical frequency at Γ, without any longitudinal shift, was typically 1% from the measured one and at worst 35% (17 crystals), and the entropy, which lacks the spins' part, up to 22% too low (4)."}, "notes": ["The force constants are from frozen waves at 8 distinct wavevectors, on a superlattice that is at least 9 Å across.", "The LO–TO splitting is from Born charges and ε∞ found by perturbation theory with PBEsol+U, on the crystal as relaxed in PBEsol+U, with a U of 3.5 eV on Ru, so the longitudinal modes and the highest frequency are less sure than the rest.", "On a superlattice under 10 Å across the displacements may be off by 5% or more, since it has few of the long waves on which they rest.", "The sums over the modes are given whether or not the crystal survives to each temperature, and leave out anharmonicity, thermal expansion and the spins' part.", "An instability between the calculated wavevectors could be missed, as could a weak one to a uniform strain.", "The Debye temperature is that of a Debye spectrum with the same mean frequency, and can lie far from the usual one, which rests on the sound waves.", "The dispersion's lines are in the reciprocal axes of the conventional cell, and run from Γ up to the wave that doubles the primitive cell. A point with * is interpolated, which is least sure for the lowest branches, and can make a real mode imaginary. At ζ = 0 the longitudinal modes have their shift for that direction. On a superlattice under 10 Å across, a low mode with * can be off by half or more, as one was in our test of HfVGe.", "Wavevectors q are in the reciprocal axes of the conventional cell.", "The remaining notes are on the crystal's structure and ground state.", "r²SCAN can choose the wrong magnetic order, or give one to a crystal that really has none."], "caution": "The crystal's structure or ground state is in some doubt; see the notes after the results.", "values": {"has_imaginary_modes": false, "highest_frequency_cm-1": 750, "optical_frequencies_at_gamma_cm-1": [101, 101, 112, 141, 148, 148, 224, 227, 257, 259, 276, 280, 290, 315, 325, 333, 364, 395, 397, 439, 449, 473, 475, 507, 529, 533, 557, 616, 622, 635, 638, 696, 748], "frequencies_at_zone_boundary_cm-1": {"q = (1/2, 1/2, 1/2)": [64, 64, 107, 107, 123, 123, 145, 145, 214, 214, 227, 227, 273, 273, 281, 281, 301, 301, 361, 361, 397, 397, 448, 448, 484, 484, 502, 502, 552, 552, 639, 639, 644, 644, 731, 731], "q = (0, 1/2, 1/2)": [82, 82, 123, 123, 156, 156, 185, 185, 204, 204, 238, 238, 242, 242, 262, 262, 295, 295, 354, 354, 427, 427, 431, 431, 447, 447, 526, 526, 530, 530, 627, 627, 670, 670, 731, 731], "q = (0, 0, 1/2)": [86, 86, 112, 112, 162, 162, 185, 185, 203, 203, 230, 230, 242, 242, 292, 292, 296, 296, 364, 364, 423, 423, 431, 431, 489, 489, 529, 529, 574, 574, 615, 615, 662, 662, 729, 729], "q = (1/2, 0, 0)": [87, 89, 96, 105, 128, 147, 168, 201, 212, 217, 228, 238, 241, 258, 268, 282, 307, 320, 326, 352, 416, 428, 432, 432, 434, 454, 519, 522, 552, 562, 620, 623, 650, 721, 723, 743], "q = (0, 1/2, 0)": [89, 89, 114, 114, 148, 148, 172, 172, 200, 200, 234, 234, 259, 259, 280, 280, 294, 294, 358, 358, 402, 402, 457, 457, 487, 487, 506, 506, 561, 561, 621, 621, 675, 675, 737, 737], "q = (1/2, 1/2, 0)": [92, 92, 115, 115, 154, 154, 185, 185, 199, 199, 240, 240, 258, 258, 266, 266, 310, 310, 350, 350, 428, 428, 441, 441, 461, 461, 525, 525, 578, 578, 630, 630, 647, 647, 736, 736], "q = (1/2, 0, 1/2)": [94, 94, 113, 113, 153, 153, 173, 173, 203, 203, 241, 241, 271, 271, 289, 289, 300, 300, 365, 365, 404, 404, 441, 441, 479, 479, 527, 527, 560, 560, 613, 613, 682, 682, 736, 736]}, "dispersion_cm-1": {"(ζ, 0, 0)": {"ζ = 0": [0, 0, 0, 101, 107, 112, 141, 148, 148, 224, 246, 257, 259, 276, 286, 302, 315, 326, 333, 364, 395, 397, 449, 473, 475, 481, 507, 533, 557, 569, 616, 622, 638, 696, 728, 748], "ζ = 1/4*": [50, 59, 103, 108, 114, 124, 147, 159, 169, 222, 241, 255, 257, 277, 280, 282, 314, 322, 325, 359, 403, 407, 443, 449, 458, 488, 505, 512, 562, 564, 620, 623, 643, 707, 727, 746], "ζ = 1/2": [87, 89, 96, 105, 128, 147, 168, 201, 212, 217, 228, 238, 241, 258, 268, 282, 307, 320, 326, 352, 416, 428, 432, 432, 434, 454, 519, 522, 552, 562, 620, 623, 650, 721, 723, 743]}, "(0, ζ, 0)": {"ζ = 0": [0, 0, 0, 101, 101, 112, 142, 148, 150, 225, 227, 257, 259, 280, 290, 310, 325, 331, 348, 364, 395, 397, 439, 449, 473, 475, 529, 533, 541, 616, 622, 629, 635, 688, 696, 748], "ζ = 1/4*": [61, 85, 89, 107, 115, 128, 137, 163, 180, 216, 225, 254, 256, 263, 285, 299, 316, 316, 351, 365, 397, 400, 449, 450, 477, 478, 517, 533, 535, 597, 612, 632, 655, 681, 716, 746], "ζ = 1/2": [89, 89, 114, 114, 148, 148, 172, 172, 200, 200, 234, 234, 259, 259, 280, 280, 294, 294, 358, 358, 402, 402, 457, 457, 487, 487, 506, 506, 561, 561, 621, 621, 675, 675, 737, 737]}, "(0, 0, ζ)": {"ζ = 0": [0, 0, 0, 101, 103, 112, 141, 148, 150, 224, 229, 257, 259, 276, 281, 305, 315, 333, 356, 364, 395, 397, 449, 473, 475, 504, 507, 533, 557, 610, 616, 622, 638, 676, 696, 748], "ζ = 1/4*": [52, 65, 106, 108, 120, 142, 154, 157, 164, 217, 226, 249, 252, 282, 283, 298, 305, 312, 358, 366, 400, 409, 445, 457, 476, 508, 516, 530, 554, 600, 618, 619, 644, 674, 706, 745], "ζ = 1/2": [86, 86, 112, 112, 162, 162, 185, 185, 203, 203, 230, 230, 242, 242, 292, 292, 296, 296, 364, 364, 423, 423, 431, 431, 489, 489, 529, 529, 574, 574, 615, 615, 662, 662, 729, 729]}}, "density_of_states": {"bin_width_cm-1": 40, "percent_of_modes": [0, 2, 7, 8, 6, 8, 10, 9, 4, 3, 6, 8, 6, 4, 3, 5, 5, 2, 5]}, "mean_frequency_cm-1": 365, "mean_frequency_by_element_cm-1": {"In": 166, "Ru": 254, "O": 442}, "debye_temperature_of_the_mean_frequency_K": 700, "widest_gap_cm-1": 26, "branch_groups": [{"branches": 20, "range_cm-1": [0, 368], "kinetic_energy_percent": {"O": 45, "In": 29, "Ru": 26}}, {"branches": 16, "range_cm-1": [394, 750], "kinetic_energy_percent": {"O": 94}}], "zero_point_energy_meV_per_atom": 67.9, "vibrational_free_energy_meV_per_atom": {"50 K": 68, "100 K": 66, "200 K": 58, "298 K": 42, "600 K": -41, "1000 K": -208}, "vibrational_entropy_J_per_K_mol_atoms": {"50 K": 1.1, "100 K": 4.3, "200 K": 11.9, "298 K": 18.7, "600 K": 33.6, "1000 K": 45.7}, "isochoric_heat_capacity_J_per_K_mol_atoms": {"50 K": 2.5, "100 K": 7.4, "200 K": 14.8, "298 K": 18.9, "600 K": 23.1, "1000 K": 24.2}, "isochoric_specific_heat_at_298_K_J_per_g_K": 0.405, "mean_on_site_force_constant_N_per_m": {"In": 254, "Ru": 496, "O": 213}, "rms_displacement_along_one_axis_at_298_K_Å": {"In": 0.07, "Ru": 0.054, "O": 0.078}, "rms_displacement_along_one_axis_at_0_K_Å": {"In": 0.034, "Ru": 0.03, "O": 0.055}, "rms_displacement_by_axis_at_298_K_Å": {"In": {"a": 0.074, "b": 0.073, "c": 0.068}, "Ru": {"a": 0.055, "b": 0.056, "c": 0.054}, "O": {"a": 0.079, "b": 0.083, "c": 0.077}}}, "structure": {"cell": {"a": 5.678, "b": 4.74, "c": 5.579, "beta": 110.56}, "sites": [["In", "2a", 0, 0, 0], ["Ru", "2d", 0.5, 0, 0.5], ["O", "4e", 0.1721, 0.1656, 0.377], ["O", "4e", 0.3704, 0.7123, 0.679]], "relaxed_in": "r²SCAN", "starting_structure": "a calculated one from the Alexandria database"}, "ground_state": {"method": "r²SCAN", "program": "dft", "energy_above_hull_meV_per_atom": 5, "magnetic_order": "antiferromagnetic"}, "notes_on_the_results": {"notes": ["The optical frequencies at Γ are without the shift of the longitudinal modes, which takes none above the highest.", "The zone's boundary is listed only where a wave doubles the cell. The softest mode there has 78% of its kinetic energy on In and 13% on Ru. In moves furthest.", "The forces are those of its calculated antiferromagnetic order at 0 K.", "The remaining notes are on the crystal's structure and ground state.", "Without a U, the gap in r²SCAN of a compound with moments on an open d shell can be several times too narrow.", "The ground state leaves out spin–orbit coupling, which is strong on Ru, and can change or remove the moments, and with them the order and any gap."]}, "run_times": {"this_property": ["r²SCAN single point, 91 runs (spin-polarised): from 40 s (24 atoms, 240 k-points) to 3.0 min (48 atoms, 120 k-points) on 16 vCPUs (AMD EPYC), summing to 2.4 h.", "PBEsol+U single point (24 atoms, 32 k-points, spin-polarised): 19 s on 4 vCPUs (AMD EPYC).", "PBEsol+U single point, 2 runs (24 atoms, spin-polarised): 10 s (192 k-points) and 14 s (144 k-points) on 16 vCPUs (AMD EPYC).", "PBEsol+U relaxation (24 atoms, 64 k-points, spin-polarised, 5 steps): 27 s on 16 vCPUs (AMD EPYC).", "PBEsol+U single point with band energies, 3 runs (24 atoms, 144 k-points, spin-polarised): from 16 s (bands at 15 k-points) to 33 s (bands at 153 k-points) on 16 vCPUs (AMD EPYC), summing to 68 s.", "PBEsol+U DFPT permittivity and Born charges with their ground state (24 atoms, 105 k-points, 640-point k-mesh for the field's response in a reduced basis, spin-polarised): 10 min on 32 vCPUs (AMD EPYC).", "phonopy, phonon spectrum and thermal properties from given force constants (12 atoms): 6 s on 4 vCPUs (AMD EPYC).", "phonopy, phonon density of states from given force constants (12 atoms): 4 s on 4 vCPUs (AMD EPYC).", "phonopy, phonon dispersion from given force constants (12 atoms): 3 s on 4 vCPUs (AMD EPYC).", "Together these used 45 vCPU-hours."]}}